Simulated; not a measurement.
{"formula": "CaAgSn", "space_group": "P-6m2", "property": "plasma frequency and Fermi velocity", "method": {"name": "r²SCAN", "program": "The DFT code and BoltzTraP2 26.3.1", "known_error": "In our tests on 28 metals, its plasma frequencies missed the measured ones by 13% in the median and were mostly too high, most of all in the magnets Fe and FeSn, at 1.7 and 2.6 times the measured."}, "notes": ["BoltzTraP2 interpolated the bands from 240 irreducible k-points. The sums over the Fermi surface are at 300 K, without spin–orbit coupling. The plasma frequency is Drude's, unscreened. All electrons are taken to have one mean free path λ, which isn't calculated. Correlations that make electrons heavier are left out."], "caution": "The crystal's structure or ground state is in some doubt; see the notes after the results.", "values": {"plasma_frequency_eV": 4.7, "rms_fermi_velocity_1e5_m_per_s": 10.0, "resistivity_times_mean_free_path_1e-16_ohm_m2": 23.7, "lowest_plasma_frequency_eV": 3.14, "highest_plasma_frequency_eV": 6.83, "resistivity_times_mean_free_path_along_best_axis_1e-16_ohm_m2": 12.0, "resistivity_times_mean_free_path_along_worst_axis_1e-16_ohm_m2": 46.4}, "structure": {"cell": {"a": 4.833, "c": 3.645}, "sites": [["Ca", "1a", 0, 0, 0], ["Ag", "1d", "1/3", "2/3", 0.5], ["Sn", "1f", "2/3", "1/3", 0.5]], "relaxed_in": "r²SCAN", "starting_structure": "a calculated one from the Alexandria database"}, "ground_state": {"method": "r²SCAN", "program": "dft", "energy_above_hull_meV_per_atom": 14, "magnetic_order": "none"}, "notes_on_the_results": {"notes": ["The plasma frequency is 3.14 eV in the ab plane and 6.83 along c, with a root mean square of 4.70. On their own k-mesh, these sums have 0.21 states per eV and atom at the Fermi level.", "The resistivity times λ is 46.4 × 10⁻¹⁶ Ω m² in the ab plane and 12.0 along c, with a harmonic mean of 23.7.", "The remaining notes are on the crystal's structure and ground state.", "The crystal lies 14 meV per atom above another structure of this formula, one built by analogy with a form of CaCuSn, in space group Imm2."]}, "run_times": {"this_property": ["r²SCAN single point with band energies, 3 runs (3 atoms, 704 k-points): from 16 s (bands at 98 k-points) to 28 s (bands at 320 k-points) on 4 vCPUs (Intel Xeon), summing to 60 s.", "BoltzTraP2, band interpolation and Boltzmann transport, 2 runs (3 atoms, 4 bands): 13 s (98 irreducible k-points) and 13 s (240 irreducible k-points) on 4 vCPUs (AMD EPYC).", "Together these used 5.7 vCPU-minutes."]}}